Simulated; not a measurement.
{"subject": "Segregation of C to the coincidence interface of Cu(111) with N-terminated TiN(111)", "series": ["Guests at the coincidence interface of Cu(111) with N-terminated TiN(111), in which the guest changes", "C at the interfaces of Cu (fcc), in which the other material or the faces that meet changes"], "method": "Plane-wave PAW r²SCAN, at a cutoff of 510 eV, with no spin–orbit coupling, zero-point energy or entropy. The periodic cell has 147 sites and one guest for every 0.66 nm² of the interface, 8.8 Å from its images. Its size is fixed, and its second interface, whose atoms are held, is 14.0 Å away across the Cu. The learned potential PET-MAD proposed forms at the interface from 49 starts. r²SCAN relaxed 7 of those forms, mostly the likeliest to be lowest. The perfect crystal, in a cell of 108 sites, was searched likewise. The starts had the guest both on sites and in holes, and an atom that it replaces goes to the perfect crystal. A guest beside a vacancy wasn't tried, and a large one may lie lower there. Nor was it tried on the sites of the TiN or inside that, where it may lie lower. Relaxations ran to 0.015 eV/Å, looser than the program's default, on 6 k-points with a Gaussian smearing of 0.25 eV. Each energy is a single point on 36 k-points, at a smearing of 0.15 eV, with a search for lower electronic states, extrapolated to no smearing. In those the program solves a few k-points and interpolates to the rest, which isn't its default, and the search's trials take a coarser mesh. The other cells' meshes are about as dense. The other methods are such single points on r²SCAN's lowest structures, scaled to their own volume of Cu: PBEsol (480 eV, lengths × 0.9964) and RPBE (480 eV, lengths × 1.0269). Neighbours are an element's atoms up to 1.25 times as far as its nearest. A segregation energy is a form's energy less that of the guest's lowest form in the perfect crystal, so a negative one means that the interface binds it. Whether the guest would dissolve or precipitate isn't tested.", "known_errors": "In our tests on 6 cases at interfaces, twice the area moved the lowest segregation energy by 0.04 eV on average (8% of the mean size, and at most 0.11 eV), and the change in the work of separation by 0.07 eV on average (8% of the mean size, and at most 0.18 eV). Harder searches on other potentials found a form over 0.05 eV lower, in the bulk or at the interface, in none of 20 random cases, and on the faces in 4 of 20. None of those tests had a compound wire or SiO2. ", "lab_check": "Too few measurements could be compared to pass or fail our segregation energies at interfaces. Against the only one, a loosely measured enthalpy at Al's interface with Al₂O₃, r²SCAN bound the guest too weakly, by 57% of the measured size.", "clean_interface": {"method": "r²SCAN", "surface_cells_of_wire_and_partner": [4, 3], "angle_between_their_shortest_lattice_vectors_deg": 30.0, "wire_strain_percent": 0, "partner_principal_strains_percent": [-2.4, -2.4], "wire_thickness_A": 14.0, "partner_thickness_A": 8.9, "wire_atoms_in_a_full_layer": 12, "wire_atoms_added_at_the_interface": 0, "wires_outer_layers": [{"atoms": 12, "spacing_from_the_partners_first_layer_A": 1.69}], "pairs_across_the_interface": {"Cu-N": {"shortest_A": 1.9, "within_2.44_A": {"pairs_per_nm2": 31.6, "mean_A": 2.13}}, "Cu-Ti": {"shortest_A": 2.81, "within_3.5_A": {"pairs_per_nm2": 27.1, "mean_A": 3.06}}}, "work_of_separation_J_m2": 2.07, "work_of_parting_one_layer_within_the_wire_J_m2": 3.47, "found_by": "learned potentials' searches over translations and the number of the wire's atoms, with the lowest forms relaxed in r²SCAN. The orientation and termination were chosen, and the interface was kept sharp."}, "in_the_perfect_crystal": [{"form": "interstitial", "r²SCAN": {"nearest_site_of_the_clean_cell_A": 1.79, "guest_to_neighbours_A": {"Cu": [1.9, 1.9, 1.91, 1.91, 1.91, 1.91]}, "guest_Voronoi_volume_A3": 6.9, "largest_move_of_the_host_A": 0.12, "guest_Bader_charge_e": -1.01}}, {"form": "off its site, with one Cu site left empty 1.6 Å away", "r²SCAN": {"site_without_the_guest": {"neighbours": "12 Cu at a mean 2.53 Å", "Voronoi_volume_A3": 11.4}, "guest_off_that_site_A": 1.55, "guest_to_neighbours_A": {"Cu": [1.89, 1.89, 1.89, 1.89, 2.05]}, "guest_Voronoi_volume_A3": 9.7, "largest_move_of_the_host_A": 0.09, "guest_Bader_charge_e": -0.89, "above_the_lowest_eV": 1.0}}], "at_the_interface": [{"form": "in place of Cu, 0.4 Å from the plane (the tightest site)", "such_places_per_nm2": 4.52, "r²SCAN": {"site_without_the_guest": {"neighbours": "1 N at a mean 1.90 Å and 9 Cu at a mean 2.50 Å", "Voronoi_volume_A3": 10.6}, "guest_off_that_site_A": 0.64, "guest_to_neighbours_A": {"N": [1.27]}, "guest_Voronoi_volume_A3": 9.4, "largest_move_of_the_host_A": 0.36, "guest_Bader_charge_e": 0.34, "segregation_energy_eV": -0.05}}, {"form": "interstitial, 1.9 Å from the plane", "such_places_per_nm2": 4.52, "r²SCAN": {"nearest_site_of_the_clean_cell_A": 1.78, "guest_to_neighbours_A": {"Cu": [1.91, 1.91, 1.91, 1.93, 1.93, 1.93]}, "guest_Voronoi_volume_A3": 7.0, "largest_move_of_the_host_A": 0.14, "guest_Bader_charge_e": -1.01, "segregation_energy_eV": -0.02}}, {"form": "interstitial, 3.9 Å from the plane", "such_places_per_nm2": 13.55, "r²SCAN": {"nearest_site_of_the_clean_cell_A": 1.77, "guest_to_neighbours_A": {"Cu": [1.9, 1.9, 1.9, 1.9, 1.91, 1.91]}, "guest_Voronoi_volume_A3": 6.9, "largest_move_of_the_host_A": 0.13, "guest_Bader_charge_e": -1.01, "segregation_energy_eV": 0.04}}, {"form": "off its site, 3.9 Å from the plane, with one Cu site left empty 3.1 Å away", "such_places_per_nm2": 13.55, "r²SCAN": {"site_without_the_guest": {"neighbours": "2 N at a mean 2.17 Å, 9 Cu at a mean 2.53 Å and 3 Ti at a mean 3.28 Å", "Voronoi_volume_A3": 10.9}, "guest_off_that_site_A": 3.07, "guest_to_neighbours_A": {"Cu": [1.89, 1.89, 1.89, 1.91, 1.91, 1.92]}, "guest_Voronoi_volume_A3": 6.9, "largest_move_of_the_host_A": 0.15, "guest_Bader_charge_e": -1.02, "segregation_energy_eV": 0.14}}, {"form": "interstitial, 3.9 Å from the plane", "such_places_per_nm2": 4.52, "r²SCAN": {"nearest_site_of_the_clean_cell_A": 1.77, "guest_to_neighbours_A": {"Cu": [1.9, 1.9, 1.9, 1.91, 1.91, 1.91]}, "guest_Voronoi_volume_A3": 6.9, "largest_move_of_the_host_A": 0.13, "guest_Bader_charge_e": -1.0, "segregation_energy_eV": 0.16}}, {"form": "interstitial, 1.9 Å from the plane", "such_places_per_nm2": 13.55, "r²SCAN": {"nearest_site_of_the_clean_cell_A": 1.72, "guest_to_neighbours_A": {"Cu": [1.87, 1.91, 1.91, 1.91, 1.91, 1.92]}, "guest_Voronoi_volume_A3": 6.9, "largest_move_of_the_host_A": 0.2, "guest_Bader_charge_e": -1.01, "segregation_energy_eV": 0.25}}], "lowest_form": {"segregation_energy_eV": {"r²SCAN": -0.05, "PBEsol": -0.15, "RPBE": -0.26}, "agreement": "In PBEsol and RPBE the interface binds the guest. In r²SCAN the value is within 0.05 eV of zero. They span 0.21 eV, or 81% of the largest."}, "cohesion": {"method": "The cell is parted between its two materials by 13 Å of vacuum, with a dipole correction, and relaxed. The change in the work of separation is the guest's energy on the faces less that in its lowest form at the interface (Rice and Wang's measure), so a positive one strengthens it and a negative one embrittles it. This is ideal brittle parting, with no plasticity, and it matters only as far as the guest gathers there. r²SCAN relaxed 9 of the potential's forms on the faces. The two materials stay joined at the cell's second interface.", "lab_check": "This sort missed its lab check, of the sign of a guest's effect on adhesion. With the guest in the lowest form that counted on either face, r²SCAN (in some cases r²SCAN+rVV10) had the right sign in 12 of 13 cases where it lowers a measured adhesion, and in 6 of 11 where it raises one (3 of 11 before we found values on oxides' faces unsound, and stopped counting them). With the guest kept on the wire's face those were 9 of 13 and 9 of 11. Most of the measurements are loose, and a bare face can be far more reactive than a real one.", "with_the_guest_on_the_face_of_the_wire": {"form": "added, 0.7 Å beneath the outermost plane of the face of Cu", "r²SCAN": {"guest_to_neighbours_A": {"Cu": [1.87, 1.87, 1.87, 1.99, 1.99, 1.99]}, "guest_Voronoi_volume_A3": 7.3, "largest_move_of_the_host_A": 0.26, "guest_Bader_charge_e": -1.0, "change_in_work_function_eV": 0.02, "segregation_energy_eV": -0.27}, "change_in_work_of_separation_eV_per_guest": {"r²SCAN": -0.22, "PBEsol": -0.12, "RPBE": 0.07}, "at_this_coverage": {"r²SCAN": {"J_m2": -0.05, "percent_of_the_clean_work": -2.6}}, "agreement": "The methods disagree on the sign. In r²SCAN and PBEsol it lowers the work of this parting, which isn't the easiest. In RPBE it raises the work of this parting, which isn't the easiest. They span 0.29 eV, or 132% of the largest."}, "with_the_guest_on_the_face_of_the_other_material": {"form": "added, 0.3 Å beyond the outermost plane of the face of TiN", "r²SCAN": {"guest_to_neighbours_A": {"N": [1.39, 1.39, 1.39]}, "largest_move_of_the_host_A": 0.34, "guest_Bader_charge_e": 1.23, "change_in_work_function_eV": -0.89, "segregation_energy_eV": -1.96}, "change_in_work_of_separation_eV_per_guest": {"r²SCAN": -1.91, "RPBE": -1.44}, "at_this_coverage": {"r²SCAN": {"J_m2": -0.46, "percent_of_the_clean_work": -22.3}}}}, "structure": {"about": "The lowest form at the interface, relaxed in r²SCAN, in Å, from the guest outwards. The interface is normal to z.", "cell": [[7.585, 4.379, 0.0], [-7.585, 4.379, 0.0], [0.0, 0.0, 22.909]], "atoms": "C 0.00 0.00 0.00; N 0.16 -0.34 1.21; Cu -1.00 1.72 -0.43; Cu 1.48 1.51 -0.43; Cu -2.07 -0.55 -0.41; Cu -0.98 0.23 -2.48; Ti 1.03 1.21 2.40; N 0.15 2.61 1.27; Cu 2.83 -0.56 -0.41; Ti -1.61 -0.32 2.41; Cu 1.55 0.20 -2.49; N -2.39 1.14 1.27; Cu -0.96 -2.77 -0.41; Cu 1.54 -2.69 -0.31; Cu 0.27 -1.96 -2.42; N 2.66 1.13 1.24; Ti 1.01 -1.81 2.39; N -2.37 -1.76 1.25; N 2.66 -1.76 1.24; N 0.15 -3.22 1.24; Cu 0.28 2.44 -2.49; Ti -1.54 2.59 2.30; Cu 0.32 3.81 -0.41; Cu -3.48 1.62 -0.40; Cu -2.26 -1.98 -2.43; N -0.70 1.14 3.64; N 1.83 -0.32 3.64; N -0.70 -1.77 3.64; Cu -2.27 2.42 -2.49; Cu 2.80 -1.98 -2.42; Ti 3.50 -0.32 2.31; Ti -1.53 -3.22 2.31; Cu -3.49 0.21 -2.47; Cu 4.05 1.72 -0.34; Cu 2.78 2.41 -2.46; Cu 0.25 0.99 -4.52; Cu 4.04 0.25 -2.46; Cu -1.01 -1.21 -4.50; Ti -4.07 1.16 2.31; Cu -4.77 -0.52 -0.51; N 1.84 2.60 3.64; N -3.23 -0.32 3.64; Ti 0.15 -0.32 4.88; Cu 1.51 -1.21 -4.51; Ti -4.07 -1.78 2.29; N -4.91 -0.32 1.36; Cu -2.28 0.99 -4.54; N 1.83 -3.24 3.64; Cu 5.32 -0.50 -0.52; N 5.20 -0.32 1.37; Cu 2.78 1.00 -4.54; Ti 0.14 2.59 4.87; Ti -2.37 1.14 4.87; Cu -1.02 3.19 -4.54; Cu 0.25 -3.39 -4.53; Ti 2.68 1.13 4.87; Ti -2.37 -1.79 4.87; Cu 1.52 3.20 -4.53; N 4.36 1.14 3.64; Ti 2.67 -1.77 4.87; Ti 0.14 -3.23 4.87; Cu -3.54 -1.21 -4.52; N 4.35 -1.78 3.65; Cu 4.03 -1.20 -4.52; N 0.99 1.14 6.10; N -1.54 -0.33 6.10; N 0.99 -1.79 6.10; Cu -6.05 0.26 -2.45; Cu 0.23 -0.44 -6.58; Cu -4.80 0.99 -4.52; N -1.54 2.59 6.10; Cu -1.04 1.75 -6.59; Ti -4.91 -0.32 4.85; Cu 1.49 1.75 -6.58; Cu -2.30 -0.44 -6.58; Ti -6.61 -0.31 2.31; Cu 5.30 0.99 -4.52; N 3.52 -0.33 6.10; Cu 6.60 0.23 -2.48; N -1.54 -3.25 6.10; Ti 5.20 -0.32 4.87; Cu 2.75 -0.44 -6.58; Cu -1.04 -2.62 -6.58; Cu 1.49 -2.63 -6.58; N -4.06 1.14 6.09; Ti -0.69 1.13 7.42; N -4.06 -1.79 6.10; Ti 1.85 -0.34 7.42; Ti -0.69 -1.80 7.42; Cu 0.23 3.95 -6.59; Cu -3.56 1.75 -6.59; N 6.89 -0.31 3.65; Cu 4.02 1.75 -6.59; Ti 1.84 2.58 7.42; Ti -3.21 -0.34 7.42; Cu -4.83 -0.43 -6.60; Ti 1.84 -3.25 7.42; N 0.15 -0.34 8.37; Cu 5.28 -0.43 -6.60; Ti 4.36 1.13 7.42; Cu -1.07 0.33 -8.65; Cu 1.47 0.33 -8.65; Ti 4.36 -1.80 7.42; Cu 0.20 -1.87 -8.65; N 0.15 2.58 8.51; N -2.37 1.13 8.50; N 2.68 1.12 8.50; N -6.59 -0.33 6.09; Cu 0.20 2.52 -8.64; N -2.37 -1.79 8.51; N 2.68 -1.79 8.51; N 0.15 -3.25 8.50; Cu -2.33 -1.86 -8.64; Cu 2.73 -1.86 -8.63; Cu -2.33 2.51 -8.66; Cu -3.58 0.33 -8.65; Cu 2.73 2.51 -8.65; Cu 3.99 0.33 -8.65; N -4.90 -0.33 8.37; N 5.21 -0.33 8.37; Ti 6.90 -0.34 7.42; Cu 0.15 -0.34 10.26; Cu -1.10 1.83 10.11; Cu 1.43 1.87 10.11; Cu -2.40 -0.33 10.11; Cu 2.66 -0.33 10.11; Cu -1.10 -2.50 10.11; Cu 1.43 -2.55 10.11; Cu -6.12 0.33 -8.65; Cu 0.18 1.10 -10.70; Cu -1.10 -1.10 -10.70; Cu 6.52 0.33 -8.65; Cu 1.45 -1.11 -10.70; Cu 0.13 4.05 10.11; Cu -3.63 1.88 10.11; Cu 3.96 1.83 10.11; Cu -2.35 1.09 -10.75; Cu 2.70 1.09 -10.75; Cu 0.18 -3.29 -10.75; Cu -1.08 3.27 -10.71; Cu 1.43 3.28 -10.70; Cu -3.61 -1.11 -10.71; Cu -4.90 -0.33 10.26; Cu 3.96 -1.10 -10.70; Cu 5.21 -0.33 10.26; Cu -4.87 1.10 -10.70; Cu 5.24 1.10 -10.70"}, "run_times": ["relaxations with the learned potential PET-MAD, which propose the guest's sites, 4 runs (108 to 147 atoms): 87 to 278 s each on 16 vCPUs (Intel Xeon).", "r²SCAN relaxation, 12 runs (108 to 148 atoms): 95 to 826 s each on 8 vCPUs (AMD EPYC, Intel Xeon).", "r²SCAN single point, with a search for lower electronic states, in the DFT code, 5 runs (108 to 148 atoms): 33 to 89 s each on one H200.", "PBEsol stresses of the perfect crystal, for its lattice, in the DFT code (1 atoms): 4 s on 16 vCPUs (AMD EPYC).", "PBEsol single point, with a search for lower electronic states, in the DFT code, 2 runs (109 to 148 atoms): 508 to 1,182 s each on 16 vCPUs (AMD EPYC, Intel Xeon).", "PBEsol single point, with a search for lower electronic states, in the DFT code, 5 runs (108 to 148 atoms): 22 to 41 s each on one H200.", "RPBE stresses of the perfect crystal, for its lattice, in the DFT code (1 atoms): 5 s on 16 vCPUs (AMD EPYC).", "RPBE single point, with a search for lower electronic states, in the DFT code, 2 runs (109 to 148 atoms): 420 to 754 s each on 16 vCPUs (AMD EPYC).", "RPBE single point, with a search for lower electronic states, in the DFT code (108 atoms): 30 s on one H100.", "r²SCAN single point, with a search for lower electronic states, in the DFT code, 3 runs (147 to 148 atoms): 46 to 76 s each on one H100.", "r²SCAN single point, with a search for lower electronic states, in the DFT code, 6 runs (147 to 148 atoms): 751 to 1,043 s each on 16 vCPUs (AMD EPYC).", "RPBE single point, with a search for lower electronic states, in the DFT code, 5 runs (147 to 148 atoms): 26 to 43 s each on one H200.", "r²SCAN relaxation, 2 runs (147 to 148 atoms): 24 to 27 s each on one H100.", "r²SCAN relaxation, 8 runs (147 to 148 atoms): 18 to 28 s each on one H200.", "r²SCAN relaxation (148 atoms): 485 s on 16 vCPUs (AMD EPYC).", "PBEsol single point, with a search for lower electronic states, in the DFT code (147 atoms): 39 s on one H100."]}